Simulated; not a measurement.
{"formula": "CuSnP2", "space_group": "I-42d", "property": "band gap", "method": {"name": "HSE06, without phonons or spin–orbit coupling", "program": "dft", "known_error": "In our tests HSE06 closed several narrow gaps, of up to 0.3 eV, and an optical one of 0.75 eV. A zero can also be false where the real crystal has a lower symmetry."}, "notes": ["The remaining notes are on the crystal's structure and ground state.", "r²SCAN puts grey tin, the reference for Sn, about 0.1 eV per atom too far below white tin, the metal (against the real difference in Mehl et al., arXiv:2010.07168). So a metal's formation energy can be about 0.1 eV too high for each Sn atom, as our fit to measured intermetallics also finds, with a wide scatter. That changes its energy above the hull only where elemental Sn is a competing phase."], "values": {"band_gap_eV": 0.0, "band_gap_with_spin_orbit_eV": null}, "structure": {"cell": {"a": 5.498, "c": 11.142}, "sites": [["Cu", "4a", 0, 0, 0], ["Sn", "4b", 0, 0, 0.5], ["P", "8d", 0.2068, 0.25, 0.125]], "relaxed_in": "r²SCAN", "starting_structure": "a calculated one from the Alexandria database"}, "ground_state": {"method": "r²SCAN", "program": "dft", "energy_above_hull_meV_per_atom": 85, "band_gap_eV": 0.0, "band_gap_with_spin_orbit_eV": 0.0, "magnetic_order": "none"}, "notes_on_the_results": {"notes": ["HSE06 with spin–orbit coupling wasn't run, since so plain a metal would have no gap with it either."]}, "run_times": {"this_property": ["HSE06 single point with band energies (8 atoms, 5×5×5 k-mesh, bands at 9 k-points): 31 s on 16 vCPUs (AMD EPYC)."]}}